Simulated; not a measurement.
{"formula": "RbTeF6", "space_group": "R-3m", "property": "magnetic ground state among collinear orders", "method": {"name": "r²SCAN", "program": "dft", "known_error": "On insulators without a U in our tests, it told rightly whether a magnet has a net moment or is an antiferromagnet in 124 of 135, missed measured ordered moments by 0.4 μB on average, and gave an order to 9 of 22 that really have none. Its competing phases and elements may have used any of our builds. Put on one zero, their energies agreed within 0.13 meV per atom in nine of ten, but about one magnetic run in fifty ended in another state."}, "notes": ["The moments are spins alone, and a site's is that within a sphere whose radius is about 0.4 of its atom's shortest bond.", "The values leave out spin–orbit coupling."], "caution": "Some of these results are doubtful; see the notes after them.", "values": {"magnetic_order": "antiferromagnetic", "kind_of_order_is_decided_in_this_method": true, "net_moment_μB_per_formula_unit": 0.0, "site_moments_μB": {"Te": [0.14, -0.14], "F": [0.11, -0.11]}, "list_of_orders": [{"order": "the ground state's order (spins opposed in half of the F–F pairs at 2.97 Å)", "energy_meV_per_magnetic_atom": -1.2}, {"order": "spins opposed in 2/3 of the F–F pairs at 2.97 Å", "energy_meV_per_magnetic_atom": -1.2}, {"order": "spins opposed in all of the F–F pairs at 2.97 Å", "energy_meV_per_magnetic_atom": -1.1}, {"order": "spins opposed in 1/3 of the F–F pairs at 2.97 Å", "energy_meV_per_magnetic_atom": -0.9}, {"order": "parallel spins", "energy_meV_per_magnetic_atom": 0}]}, "structure": {"cell": {"a": 7.854, "c": 7.779}, "sites": [["Rb", "3a", 0, 0, 0], ["Te", "3b", 0, 0, 0.5], ["F", "18h", 0.1155, 0.8845, 0.6505]], "relaxed_in": "r²SCAN", "starting_structure": "a calculated one from the Alexandria database"}, "ground_state": {"method": "r²SCAN", "program": "dft", "energy_above_hull_meV_per_atom": 66}, "notes_on_the_results": {"notes": ["By their coarse meshes of k-points, the list's energies can be several meV off.", "The crystal's relaxation began in space group C2/m with 8 atoms in the primitive cell, and ended within 0.03 Å of the higher symmetry of space group R-3m.", "Spins are parallel out to 2.82 Å, and opposed in half of the F–F pairs at 2.97 Å and in all at 3.17 Å. Each spin is spread over several atoms or lies between them. The spin density's absolute value adds up to 1.07 μB per formula unit, and the moments within atomic spheres, without their signs, to 0.82. The state that counts as parallel spins has a net moment of 1.00 μB per formula unit.", "This is the lowest state found from eight collinear starts. The list's distances and energies, per Te or F atom, are from rougher runs with fewer k-points, on the structure relaxed from parallel spins. With the two compared states relaxed and with the full k-points, this state lies 1.3 meV per Te or F atom below parallel spins. The list leaves out the starts that lost their opposed spins, or that were compared only on other k-points.", "Where a spin is spread over several atoms, as here, the gap in r²SCAN was typically about half of HSE06's in our tests.", "By the formula's charges, its Te has a partly filled s shell, so in the real crystal those ions may split into two valences, and have no moments. In our tests the lowest forms of BaBiO₃, SrBiO₃ and BiO₂ had two Bi sites and no moments."]}}